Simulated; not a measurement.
{"formula": "Sr2MnPd4Ge3", "space_group": "P-4m2", "property": "orbital make-up of the electronic states", "method": {"name": "r²SCAN, with Löwdin's projections of the states", "program": "our DFT code", "known_error": "In our tests on 61 crystals, our DFT code and VASP agreed within 0.05 eV on a centre and 1 point on a share nine times in ten, but another choice of orbitals often changes a share by 10 to 60% of itself, and typically moves a centre by 0.1 eV, or by 0.3 for an early metal's d and 0.7 for a metal's p."}, "notes": ["Our DFT code projects the states on free atoms' orbitals, made orthogonal by Löwdin's method, and our own script averages over energy, so counts and shares are approximate.", "A shell's centre is the mean energy of the middle 80% of its filled states, over all its element's atoms, and its marks are the means around their 10% and 90% points. Its count includes its share of the bonds, so a formally empty shell has one too.", "Energies are from the Fermi level, and states are counted down to −12 eV, or −17 for Ge 4s and Ge 4p. A shell may have gaps between its marks, so its centre is a mean and needn't be a level. Weight in a distant band can pull a mark far out, and the centre too.", "Densities of states are of both spins, and are converged to about 5%, except beside narrow peaks and in dips. Those at the Fermi level are averaged over about 0.1 eV, so beside a steep edge they take in its tail.", "The rest of the states lies in shells that aren't named, such as most elements' outer s, or in no orbital, as between the atoms. Most metals' empty p shells aren't projected on, so their neighbours' counts and shares take in part of that weight.", "The empty d shell of Sr is projected on for the shares, and not for the counts.", "The d shell of Sr is wide enough to take in part of the neighbours' states, so its weight at the Fermi level can be too high.", "The remaining notes are on the crystal's structure and ground state.", "r²SCAN can give a metal moments that are too large, or that the real one lacks, and can choose the wrong order."], "values": {"filled_shells": {"Mn 3d": {"electrons_per_atom": 5.5, "centre_eV": -3.5, "lower_mark_eV": -4.7, "upper_mark_eV": -1.8}, "Pd 4d": {"electrons_per_atom": 9.4, "centre_eV": -3.52, "lower_mark_eV": -4.8, "upper_mark_eV": -2.1}, "Ge 4s": {"electrons_per_atom": 1.6, "centre_eV": -8.77, "lower_mark_eV": -9.8, "upper_mark_eV": -2.8}, "Ge 4p": {"electrons_per_atom": 3.2, "centre_eV": -2.96, "lower_mark_eV": -5.1, "upper_mark_eV": -0.4}}, "states_at_the_fermi_level_per_eV_per_atom": 0.44, "mean_states_per_eV_per_atom_in_ranges_from_the_fermi_level": {"−1.5 to 0 eV": 0.45, "−0.3 to 0 eV": 0.46, "0 to 0.3 eV": 0.51, "0 to 1.5 eV": 0.49}, "shares_at_the_fermi_level_percent": {"Ge 4p": 42, "Pd 4d": 23, "Sr 4d": 18, "Mn 3d": 5, "Ge 4s": 2, "the rest": 11}, "states_at_the_fermi_level_per_eV_per_atom_of_its_element": {"Sr 4d": 0.39, "Mn 3d": 0.2, "Pd 4d": 0.25, "Ge 4s": 0.036, "Ge 4p": 0.61}}, "structure": {"cell": {"a": 4.367, "c": 10.395}, "sites": [["Sr", "2g", 0, 0.5, 0.253], ["Mn", "1a", 0, 0, 0], ["Pd", "1c", 0.5, 0.5, 0.5], ["Pd", "1d", 0, 0, 0.5], ["Pd", "2g", 0, 0.5, 0.8663], ["Ge", "1b", 0.5, 0.5, 0], ["Ge", "2g", 0, 0.5, 0.624]], "relaxed_in": "r²SCAN", "starting_structure": "a calculated one from the Alexandria database"}, "ground_state": {"method": "r²SCAN", "program": "our DFT code", "energy_above_hull_meV_per_atom": 42, "magnetic_order": "antiferromagnetic"}, "notes_on_the_results": {"notes": ["Within 1.5 eV of the Fermi level the density of states, per eV and atom and averaged over about 0.1 eV, is highest (0.66) at −0.55 eV. Within 1.5 eV of the Fermi level it is lowest (0.23) at −1.30 eV."]}, "run_times": {"this_property": ["Our DFT code, r²SCAN single point with density of states, 2 runs (20 atoms, 6×6×6 k-mesh, 11×11×11 k-mesh for the density of states, spin-polarised): 2.4 to 2.9 min each on 16 vCPUs (AMD EPYC).", "Of these, the runs added for the analysis of the shells (methods run: r²SCAN) used 38 vCPU-minutes.", "Of these, the runs added for the analysis of the Fermi level (methods run: r²SCAN) used 47 vCPU-minutes.", "A calculation may also rest on runs that weren't added for it."]}}